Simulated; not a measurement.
{"formula": "CaNi3Zn2", "space_group": "P6/mmm", "property": "orbital make-up of the electronic states", "method": {"name": "r²SCAN, with Löwdin's projections of the states", "program": "our DFT code", "known_error": "In our tests on 61 crystals, our DFT code and VASP agreed within 0.05 eV on a centre and 1 point on a share nine times in ten, but another choice of orbitals often changes a share by 10 to 60% of itself, and typically moves a centre by 0.1 eV, or by 0.3 for an early metal's d and 0.7 for a metal's p."}, "notes": ["Our DFT code projects the states on free atoms' orbitals, made orthogonal by Löwdin's method, and our own script averages over energy, so counts and shares are approximate.", "A shell's centre is the mean energy of the middle 80% of its filled states, over all its element's atoms, and its marks are the means around their 10% and 90% points. Its count includes its share of the bonds, so a formally empty shell has one too.", "In our tests against measurement (in arXiv:1505.05245 and arXiv:2007.11150), r²SCAN put the d states of Zn and Cd 1.6 to 3.2 eV too high.", "Energies are from the Fermi level, and states are counted down to −12 eV, or −17 for Zn 3d. A shell may have gaps between its marks, so its centre is a mean and needn't be a level. Weight in a distant band can pull a mark far out, and the centre too.", "Densities of states are of both spins, and are converged to about 5%, except beside narrow peaks and in dips. Those at the Fermi level are averaged over about 0.1 eV, so beside a steep edge they take in its tail.", "The rest of the states lies in shells that aren't named, such as most elements' outer s, or in no orbital, as between the atoms. Most metals' empty p shells aren't projected on, so their neighbours' counts and shares take in part of that weight.", "The empty d shell of Ca is projected on for the shares, and not for the counts.", "The d shell of Ca is wide enough to take in part of the neighbours' states, so its weight at the Fermi level can be too high."], "structure": {"cell": {"a": 5.115, "c": 3.851}, "sites": [["Ca", "1a", 0, 0, 0], ["Ni", "3g", 0.5, 0, 0.5], ["Zn", "2c", "1/3", "2/3", 0]], "relaxed_in": "r²SCAN", "starting_structure": "a calculated one from the Open Quantum Materials Database"}, "values": {"filled_shells": {"Ni 3d": {"electrons_per_atom": 9.0, "centre_eV": -1.57, "lower_mark_eV": -2.9, "upper_mark_eV": -0.7}, "Zn 3d": {"electrons_per_atom": 10.0, "centre_eV": -7.4, "lower_mark_eV": -7.6, "upper_mark_eV": -7.0}}, "states_at_the_fermi_level_per_eV_per_atom": 0.53, "mean_states_per_eV_per_atom_in_ranges_from_the_fermi_level": {"−1.5 to 0 eV": 1.61, "−0.3 to 0 eV": 0.66, "0 to 0.3 eV": 0.47, "0 to 1.5 eV": 0.46}, "shares_at_the_fermi_level_percent": {"Ni 3d": 59, "Ca 3d": 9, "Zn 3d": 1, "the rest": 32}, "states_at_the_fermi_level_per_eV_per_atom_of_its_element": {"Ca 3d": 0.27, "Ni 3d": 0.62, "Zn 3d": 0.013}}, "ground_state": {"method": "r²SCAN", "program": "our DFT code", "energy_above_hull_meV_per_atom": 0, "magnetic_order": "none"}, "notes_on_the_results": {"notes": ["Within 1.5 eV of the Fermi level the density of states, per eV and atom and averaged over about 0.1 eV, is highest (2.97) at −0.85 eV. It stays above half of that from −2.23 to −0.63 eV, which reaches beyond those 1.5 eV. Within 1.5 eV of the Fermi level it is lowest (0.29) at +0.85 eV."]}, "run_times": {"this_property": ["Our DFT code, r²SCAN single point with density of states, 2 runs (6 atoms, 576 k-points, 3,825-point k-mesh for the density of states): 24 to 32 s each on 4 vCPUs (AMD EPYC).", "Of these, the runs added for the analysis of the shells (methods run: r²SCAN) used 96 vCPU-seconds.", "Of these, the runs added for the analysis of the Fermi level (methods run: r²SCAN) used 2.1 vCPU-minutes.", "A calculation may also rest on runs that weren't added for it."]}}